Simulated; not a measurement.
{"series": "on several surfaces: Si₂Cl₆ dissociates at its bond to SiCl₃", "what_changes": "the surface", "about": "These values are gathered from the members' own records, and the series may have further members that aren't given here. A pair of members is compared in the methods that have both. The methods disagree on it if two put it in opposite orders, each by more than any stated margin, and it's otherwise too close to tell if one is within that margin. Signs are counted likewise. A percentage is null where the mean size is within the margin. Agreement between methods doesn't show that they're right.", "quantities": [{"quantity": "the barrier from the lowest earlier minimum on the surface to the saddle, in eV", "methods_and_checks": [{"for": ["Mo(110), with half a layer of O in threefold hollows (2×1)", "Ru(0001), with a quarter layer of O in hcp hollows (2×2)", "W(110), with half a layer of O in threefold hollows (2×1)", "bare TiN(100)", "bare cubic TaN(100), distorted"], "about": "Plane-wave PAW DFT on slabs in the DFT code, with no zero-point terms. A learned potential proposed the structures, r²SCAN+rVV10 converged them, and any other method is a single point on those. This sort of step missed our check against measurements. Against 10 barriers from the gas to the dissociation of H₂, CH₄ and NH₃ on elemental metals, derived from experiments, r²SCAN+rVV10 was off by 0.34 eV on average (55% of their mean size), and too low in 9. Of 24 differences over 0.3 eV between those cases, r²SCAN+rVV10 had the right sign in 24, and was off by 0.26 eV (35%) on average. Most of the references are for a rigid face, where ours relaxes. That of H₂ on Ru is on the way in from the gas, where ours is a later saddle. No precursor was checked. RPBE has no dispersion term, so can put a state that dispersion binds, as it does a large adsorbed molecule, far too high. The methods' agreement is therefore also counted without it."}, {"for": ["bare AlN(10-10)", "bare GaAs(110)", "bare Ge(100), with buckled dimers (p(2×2))", "bare InAs(110)", "bare InP(110)", "bare MgO(100)", "bare monoclinic WO₃(001)", "bare rutile TiO₂(110)", "bare wurtzite ZnO(10-10)", "bare α-Al₂O₃(0001)"], "about": "Plane-wave PAW DFT on slabs in the DFT code, with no zero-point terms. A learned potential proposed the structures, r²SCAN+rVV10 converged them, and any other method is a single point on those. This sort of step missed our check against measurements. Against 2 measured activation energies of water's and methanol's sticking on Si(001), with zero-point terms added, r²SCAN+rVV10 was off by 0.45 eV on average (123% of their mean size), and too low in each. On the same structures the error was 0.27 eV (74%) in HSE06-D3(BJ), 0.33 eV (92%) in rev-vdW-DF2, 0.15 eV (40%) in RPBE. An apparent activation energy of sticking is only a rough measure of the saddle's energy from the gas. No precursor was checked. RPBE has no dispersion term, so can put a state that dispersion binds, as it does a large adsorbed molecule, far too high. The methods' agreement is therefore also counted without it."}, {"for": ["bare RuO₂(110)"], "about": "Plane-wave PAW DFT on slabs in the DFT code, with no zero-point terms. A learned potential proposed the structures, r²SCAN+rVV10 converged them, and any other method is a single point on those. This sort of step missed our check against measurements. Against 10 barriers from the gas to the dissociation of H₂, CH₄ and NH₃ on elemental metals, derived from experiments, r²SCAN+rVV10 was off by 0.34 eV on average (55% of their mean size), and too low in 9. Of 24 differences over 0.3 eV between those cases, r²SCAN+rVV10 had the right sign in 24, and was off by 0.26 eV (35%) on average. Most of the references are for a rigid face, where ours relaxes. That of H₂ on Ru is on the way in from the gas, where ours is a later saddle. No precursor was checked. The methods' agreement is therefore also counted without them."}], "members": [{"member": "Mo(110), with half a layer of O in threefold hollows (2×1)", "note": "No path was found."}, {"member": "Ru(0001), with a quarter layer of O in hcp hollows (2×2)", "note": "No path was found."}, {"member": "W(110), with half a layer of O in threefold hollows (2×1)", "note": "No path was found."}, {"member": "bare AlN(10-10)", "note": "No path was found."}, {"member": "bare GaAs(110)", "note": "No path was found."}, {"member": "bare Ge(100), with buckled dimers (p(2×2))", "note": "No path was found."}, {"member": "bare InAs(110)", "note": "No path was found."}, {"member": "bare InP(110)", "note": "No path was found."}, {"member": "bare MgO(100)", "r²SCAN+rVV10": 0.69, "HSE06-D3(BJ)": 0.64, "rev-vdW-DF2": 0.68, "RPBE": 1.11, "ωB97M-V": 0.72}, {"member": "bare RuO₂(110)", "note": "A path with no barrier was found."}, {"member": "bare TiN(100)", "note": "In its adsorbed state a bond of the gas is already over 20% longer.", "r²SCAN+rVV10": 0.63, "rev-vdW-DF2": 0.51, "RPBE": 0.43}, {"member": "bare cubic TaN(100), distorted", "note": "No path was found."}, {"member": "bare monoclinic WO₃(001)", "note": "No path was found."}, {"member": "bare rutile TiO₂(110)", "note": "No path was found."}, {"member": "bare wurtzite ZnO(10-10)", "r²SCAN+rVV10": 0.32, "HSE06-D3(BJ)": 0.31, "rev-vdW-DF2": 0.31, "RPBE": 0.31, "ωB97M-V": 0.33}, {"member": "bare α-Al₂O₃(0001)", "note": "No path was found."}], "agreement": {"margin": 0.03, "all methods but RPBE": {"on_each_member's_sign": {"agree": 3, "disagree": 0}, "on_each_pair's_order": {"agree": 3, "disagree": 0}}, "all methods": {"on_each_member's_sign": {"agree": 3, "disagree": 0}, "on_each_pair's_order": {"agree": 3, "disagree": 0}}, "rev-vdW-DF2 against r²SCAN+rVV10": {"on_each_member's_sign": {"agree": 3, "disagree": 0}, "on_each_pair's_order": {"agree": 3, "disagree": 0}, "mean_difference": -0.0467, "mean_absolute_difference_as_percent_of_the_mean_size": 8.5, "mean_absolute_difference_in_changes_between_members_as_percent_of_their_mean_size": 29.7}, "HSE06-D3(BJ) against r²SCAN+rVV10": {"on_each_member's_sign": {"agree": 2, "disagree": 0}, "on_each_pair's_order": {"agree": 1, "disagree": 0}, "mean_difference": -0.03, "mean_absolute_difference_as_percent_of_the_mean_size": 5.9, "mean_absolute_difference_in_changes_between_members_as_percent_of_their_mean_size": 10.8}, "ωB97M-V against r²SCAN+rVV10": {"on_each_member's_sign": {"agree": 2, "disagree": 0}, "on_each_pair's_order": {"agree": 1, "disagree": 0}, "mean_difference": 0.02, "mean_absolute_difference_as_percent_of_the_mean_size": 4.0, "mean_absolute_difference_in_changes_between_members_as_percent_of_their_mean_size": 5.4}, "RPBE against r²SCAN+rVV10": {"on_each_member's_sign": {"agree": 3, "disagree": 0}, "on_each_pair's_order": {"agree": 3, "disagree": 0}, "mean_difference": 0.07, "mean_absolute_difference_as_percent_of_the_mean_size": 38.4, "mean_absolute_difference_in_changes_between_members_as_percent_of_their_mean_size": 167.6}}}, {"quantity": "the largest rise on the whole way from the reactants to the products, any desorption included, in eV", "methods_and_checks": [{"for": ["Mo(110), with half a layer of O in threefold hollows (2×1)", "Ru(0001), with a quarter layer of O in hcp hollows (2×2)", "W(110), with half a layer of O in threefold hollows (2×1)", "bare TiN(100)", "bare cubic TaN(100), distorted"], "about": "Plane-wave PAW DFT on slabs in the DFT code, with no zero-point terms. A learned potential proposed the structures, r²SCAN+rVV10 converged them, and any other method is a single point on those. This sort of step missed our check against measurements. Against 10 barriers from the gas to the dissociation of H₂, CH₄ and NH₃ on elemental metals, derived from experiments, r²SCAN+rVV10 was off by 0.34 eV on average (55% of their mean size), and too low in 9. Of 24 differences over 0.3 eV between those cases, r²SCAN+rVV10 had the right sign in 24, and was off by 0.26 eV (35%) on average. Most of the references are for a rigid face, where ours relaxes. That of H₂ on Ru is on the way in from the gas, where ours is a later saddle. No precursor was checked. RPBE has no dispersion term, so can put a state that dispersion binds, as it does a large adsorbed molecule, far too high. The methods' agreement is therefore also counted without it."}, {"for": ["bare AlN(10-10)", "bare GaAs(110)", "bare Ge(100), with buckled dimers (p(2×2))", "bare InAs(110)", "bare InP(110)", "bare MgO(100)", "bare monoclinic WO₃(001)", "bare rutile TiO₂(110)", "bare wurtzite ZnO(10-10)", "bare α-Al₂O₃(0001)"], "about": "Plane-wave PAW DFT on slabs in the DFT code, with no zero-point terms. A learned potential proposed the structures, r²SCAN+rVV10 converged them, and any other method is a single point on those. This sort of step missed our check against measurements. Against 2 measured activation energies of water's and methanol's sticking on Si(001), with zero-point terms added, r²SCAN+rVV10 was off by 0.45 eV on average (123% of their mean size), and too low in each. On the same structures the error was 0.27 eV (74%) in HSE06-D3(BJ), 0.33 eV (92%) in rev-vdW-DF2, 0.15 eV (40%) in RPBE. An apparent activation energy of sticking is only a rough measure of the saddle's energy from the gas. No precursor was checked. RPBE has no dispersion term, so can put a state that dispersion binds, as it does a large adsorbed molecule, far too high. The methods' agreement is therefore also counted without it."}, {"for": ["bare RuO₂(110)"], "about": "Plane-wave PAW DFT on slabs in the DFT code, with no zero-point terms. A learned potential proposed the structures, r²SCAN+rVV10 converged them, and any other method is a single point on those. This sort of step missed our check against measurements. Against 10 barriers from the gas to the dissociation of H₂, CH₄ and NH₃ on elemental metals, derived from experiments, r²SCAN+rVV10 was off by 0.34 eV on average (55% of their mean size), and too low in 9. Of 24 differences over 0.3 eV between those cases, r²SCAN+rVV10 had the right sign in 24, and was off by 0.26 eV (35%) on average. Most of the references are for a rigid face, where ours relaxes. That of H₂ on Ru is on the way in from the gas, where ours is a later saddle. No precursor was checked. The methods' agreement is therefore also counted without them."}], "members": [{"member": "Mo(110), with half a layer of O in threefold hollows (2×1)", "note": "No path was found."}, {"member": "Ru(0001), with a quarter layer of O in hcp hollows (2×2)", "note": "No path was found."}, {"member": "W(110), with half a layer of O in threefold hollows (2×1)", "note": "No path was found."}, {"member": "bare AlN(10-10)", "note": "No path was found."}, {"member": "bare GaAs(110)", "note": "No path was found."}, {"member": "bare Ge(100), with buckled dimers (p(2×2))", "note": "No path was found."}, {"member": "bare InAs(110)", "note": "No path was found."}, {"member": "bare InP(110)", "note": "No path was found."}, {"member": "bare MgO(100)", "r²SCAN+rVV10": 0.69, "HSE06-D3(BJ)": 0.64, "rev-vdW-DF2": 0.68, "RPBE": 1.57, "ωB97M-V": 0.72}, {"member": "bare RuO₂(110)", "note": "A path with no barrier was found. The rise from the adsorbed complex is unknown."}, {"member": "bare TiN(100)", "note": "In its adsorbed state a bond of the gas is already over 20% longer.", "r²SCAN+rVV10": 0.63, "rev-vdW-DF2": 0.51, "RPBE": 0.43}, {"member": "bare cubic TaN(100), distorted", "note": "No path was found."}, {"member": "bare monoclinic WO₃(001)", "note": "No path was found."}, {"member": "bare rutile TiO₂(110)", "note": "No path was found."}, {"member": "bare wurtzite ZnO(10-10)", "r²SCAN+rVV10": 0.32, "HSE06-D3(BJ)": 0.31, "rev-vdW-DF2": 0.31, "RPBE": 0.88, "ωB97M-V": 0.33}, {"member": "bare α-Al₂O₃(0001)", "note": "No path was found."}], "agreement": {"margin": 0.03, "all methods but RPBE": {"on_each_member's_sign": {"agree": 3, "disagree": 0}, "on_each_pair's_order": {"agree": 3, "disagree": 0}}, "all methods": {"on_each_member's_sign": {"agree": 3, "disagree": 0}, "on_each_pair's_order": {"agree": 2, "disagree": 1}}, "rev-vdW-DF2 against r²SCAN+rVV10": {"on_each_member's_sign": {"agree": 3, "disagree": 0}, "on_each_pair's_order": {"agree": 3, "disagree": 0}, "mean_difference": -0.0467, "mean_absolute_difference_as_percent_of_the_mean_size": 8.5, "mean_absolute_difference_in_changes_between_members_as_percent_of_their_mean_size": 29.7}, "HSE06-D3(BJ) against r²SCAN+rVV10": {"on_each_member's_sign": {"agree": 2, "disagree": 0}, "on_each_pair's_order": {"agree": 1, "disagree": 0}, "mean_difference": -0.03, "mean_absolute_difference_as_percent_of_the_mean_size": 5.9, "mean_absolute_difference_in_changes_between_members_as_percent_of_their_mean_size": 10.8}, "ωB97M-V against r²SCAN+rVV10": {"on_each_member's_sign": {"agree": 2, "disagree": 0}, "on_each_pair's_order": {"agree": 1, "disagree": 0}, "mean_difference": 0.02, "mean_absolute_difference_as_percent_of_the_mean_size": 4.0, "mean_absolute_difference_in_changes_between_members_as_percent_of_their_mean_size": 5.4}, "RPBE against r²SCAN+rVV10": {"on_each_member's_sign": {"agree": 3, "disagree": 0}, "on_each_pair's_order": {"agree": 2, "disagree": 1}, "mean_difference": 0.413, "mean_absolute_difference_as_percent_of_the_mean_size": 100.0, "mean_absolute_difference_in_changes_between_members_as_percent_of_their_mean_size": 291.9}}}, {"quantity": "the saddle's energy from the gas, in eV", "methods_and_checks": [{"for": ["Mo(110), with half a layer of O in threefold hollows (2×1)", "Ru(0001), with a quarter layer of O in hcp hollows (2×2)", "W(110), with half a layer of O in threefold hollows (2×1)", "bare TiN(100)", "bare cubic TaN(100), distorted"], "about": "Plane-wave PAW DFT on slabs in the DFT code, with no zero-point terms. A learned potential proposed the structures, r²SCAN+rVV10 converged them, and any other method is a single point on those. This sort of step missed our check against measurements. Against 10 barriers from the gas to the dissociation of H₂, CH₄ and NH₃ on elemental metals, derived from experiments, r²SCAN+rVV10 was off by 0.34 eV on average (55% of their mean size), and too low in 9. Of 24 differences over 0.3 eV between those cases, r²SCAN+rVV10 had the right sign in 24, and was off by 0.26 eV (35%) on average. Most of the references are for a rigid face, where ours relaxes. That of H₂ on Ru is on the way in from the gas, where ours is a later saddle. No precursor was checked. RPBE has no dispersion term, so can put a state that dispersion binds, as it does a large adsorbed molecule, far too high. The methods' agreement is therefore also counted without it."}, {"for": ["bare AlN(10-10)", "bare GaAs(110)", "bare Ge(100), with buckled dimers (p(2×2))", "bare InAs(110)", "bare InP(110)", "bare MgO(100)", "bare monoclinic WO₃(001)", "bare rutile TiO₂(110)", "bare wurtzite ZnO(10-10)", "bare α-Al₂O₃(0001)"], "about": "Plane-wave PAW DFT on slabs in the DFT code, with no zero-point terms. A learned potential proposed the structures, r²SCAN+rVV10 converged them, and any other method is a single point on those. This sort of step missed our check against measurements. Against 2 measured activation energies of water's and methanol's sticking on Si(001), with zero-point terms added, r²SCAN+rVV10 was off by 0.45 eV on average (123% of their mean size), and too low in each. On the same structures the error was 0.27 eV (74%) in HSE06-D3(BJ), 0.33 eV (92%) in rev-vdW-DF2, 0.15 eV (40%) in RPBE. An apparent activation energy of sticking is only a rough measure of the saddle's energy from the gas. No precursor was checked. RPBE has no dispersion term, so can put a state that dispersion binds, as it does a large adsorbed molecule, far too high. The methods' agreement is therefore also counted without it."}, {"for": ["bare RuO₂(110)"], "about": "Plane-wave PAW DFT on slabs in the DFT code, with no zero-point terms. A learned potential proposed the structures, r²SCAN+rVV10 converged them, and any other method is a single point on those. This sort of step missed our check against measurements. Against 10 barriers from the gas to the dissociation of H₂, CH₄ and NH₃ on elemental metals, derived from experiments, r²SCAN+rVV10 was off by 0.34 eV on average (55% of their mean size), and too low in 9. Of 24 differences over 0.3 eV between those cases, r²SCAN+rVV10 had the right sign in 24, and was off by 0.26 eV (35%) on average. Most of the references are for a rigid face, where ours relaxes. That of H₂ on Ru is on the way in from the gas, where ours is a later saddle. No precursor was checked. The methods' agreement is therefore also counted without them."}], "members": [{"member": "Mo(110), with half a layer of O in threefold hollows (2×1)", "note": "No path was found."}, {"member": "Ru(0001), with a quarter layer of O in hcp hollows (2×2)", "note": "No path was found."}, {"member": "W(110), with half a layer of O in threefold hollows (2×1)", "note": "No path was found."}, {"member": "bare AlN(10-10)", "note": "No path was found."}, {"member": "bare GaAs(110)", "note": "No path was found."}, {"member": "bare Ge(100), with buckled dimers (p(2×2))", "note": "No path was found."}, {"member": "bare InAs(110)", "note": "No path was found."}, {"member": "bare InP(110)", "note": "No path was found."}, {"member": "bare MgO(100)", "r²SCAN+rVV10": 0.19, "HSE06-D3(BJ)": -0.26, "rev-vdW-DF2": 0.29, "RPBE": 1.57, "ωB97M-V": 0.15}, {"member": "bare RuO₂(110)", "note": "A path with no barrier was found."}, {"member": "bare TiN(100)", "note": "In its adsorbed state a bond of the gas is already over 20% longer.", "r²SCAN+rVV10": -2.43, "rev-vdW-DF2": -2.32, "RPBE": -0.02}, {"member": "bare cubic TaN(100), distorted", "note": "No path was found."}, {"member": "bare monoclinic WO₃(001)", "note": "No path was found."}, {"member": "bare rutile TiO₂(110)", "note": "No path was found."}, {"member": "bare wurtzite ZnO(10-10)", "r²SCAN+rVV10": -0.94, "HSE06-D3(BJ)": -1.06, "rev-vdW-DF2": -0.67, "RPBE": 0.88, "ωB97M-V": -0.98}, {"member": "bare α-Al₂O₃(0001)", "note": "No path was found."}], "agreement": {"margin": 0.03, "all methods but RPBE": {"on_each_member's_sign": {"agree": 2, "disagree": 1}, "on_each_pair's_order": {"agree": 3, "disagree": 0}}, "all methods": {"on_each_member's_sign": {"agree": 0, "disagree": 2, "too_close_to_tell": 1}, "on_each_pair's_order": {"agree": 3, "disagree": 0}}, "rev-vdW-DF2 against r²SCAN+rVV10": {"on_each_member's_sign": {"agree": 3, "disagree": 0}, "on_each_pair's_order": {"agree": 3, "disagree": 0}, "mean_difference": 0.16, "mean_absolute_difference_as_percent_of_the_mean_size": 13.5, "mean_absolute_difference_in_changes_between_members_as_percent_of_their_mean_size": 6.5}, "HSE06-D3(BJ) against r²SCAN+rVV10": {"on_each_member's_sign": {"agree": 1, "disagree": 1}, "on_each_pair's_order": {"agree": 1, "disagree": 0}, "mean_difference": -0.285, "mean_absolute_difference_as_percent_of_the_mean_size": 50.4, "mean_absolute_difference_in_changes_between_members_as_percent_of_their_mean_size": 29.2}, "ωB97M-V against r²SCAN+rVV10": {"on_each_member's_sign": {"agree": 2, "disagree": 0}, "on_each_pair's_order": {"agree": 1, "disagree": 0}, "mean_difference": -0.04, "mean_absolute_difference_as_percent_of_the_mean_size": 7.1, "mean_absolute_difference_in_changes_between_members_as_percent_of_their_mean_size": 0.0}, "RPBE against r²SCAN+rVV10": {"on_each_member's_sign": {"agree": 1, "disagree": 1, "too_close_to_tell": 1}, "on_each_pair's_order": {"agree": 3, "disagree": 0}, "mean_difference": 1.87, "mean_absolute_difference_as_percent_of_the_mean_size": 157.6, "mean_absolute_difference_in_changes_between_members_as_percent_of_their_mean_size": 39.3}}}, {"quantity": "the adsorption energy, in eV", "methods_and_checks": [{"for": ["Mo(110), with half a layer of O in threefold hollows (2×1)", "Ru(0001), with a quarter layer of O in hcp hollows (2×2)", "bare TiN(100)", "bare cubic TaN(100), distorted"], "about": "Plane-wave PAW DFT on slabs in the DFT code, with no zero-point terms. A learned potential proposed the structures, r²SCAN+rVV10 converged them, and any other method is a single point on those. This sort of step missed our check against measurements. Against 10 barriers from the gas to the dissociation of H₂, CH₄ and NH₃ on elemental metals, derived from experiments, r²SCAN+rVV10 was off by 0.34 eV on average (55% of their mean size), and too low in 9. Of 24 differences over 0.3 eV between those cases, r²SCAN+rVV10 had the right sign in 24, and was off by 0.26 eV (35%) on average. Most of the references are for a rigid face, where ours relaxes. That of H₂ on Ru is on the way in from the gas, where ours is a later saddle. No precursor was checked. RPBE has no dispersion term, so can put a state that dispersion binds, as it does a large adsorbed molecule, far too high. The methods' agreement is therefore also counted without it."}, {"for": ["bare InAs(110)", "bare MgO(100)", "bare monoclinic WO₃(001)", "bare wurtzite ZnO(10-10)", "bare α-Al₂O₃(0001)"], "about": "Plane-wave PAW DFT on slabs in the DFT code, with no zero-point terms. A learned potential proposed the structures, r²SCAN+rVV10 converged them, and any other method is a single point on those. This sort of step missed our check against measurements. Against 2 measured activation energies of water's and methanol's sticking on Si(001), with zero-point terms added, r²SCAN+rVV10 was off by 0.45 eV on average (123% of their mean size), and too low in each. On the same structures the error was 0.27 eV (74%) in HSE06-D3(BJ), 0.33 eV (92%) in rev-vdW-DF2, 0.15 eV (40%) in RPBE. An apparent activation energy of sticking is only a rough measure of the saddle's energy from the gas. No precursor was checked. RPBE has no dispersion term, so can put a state that dispersion binds, as it does a large adsorbed molecule, far too high. The methods' agreement is therefore also counted without it."}, {"for": ["bare RuO₂(110)"], "about": "Plane-wave PAW DFT on slabs in the DFT code, with no zero-point terms. A learned potential proposed the structures, r²SCAN+rVV10 converged them, and any other method is a single point on those. This sort of step missed our check against measurements. Against 10 barriers from the gas to the dissociation of H₂, CH₄ and NH₃ on elemental metals, derived from experiments, r²SCAN+rVV10 was off by 0.34 eV on average (55% of their mean size), and too low in 9. Of 24 differences over 0.3 eV between those cases, r²SCAN+rVV10 had the right sign in 24, and was off by 0.26 eV (35%) on average. Most of the references are for a rigid face, where ours relaxes. That of H₂ on Ru is on the way in from the gas, where ours is a later saddle. No precursor was checked. The methods' agreement is therefore also counted without them."}], "members": [{"member": "Mo(110), with half a layer of O in threefold hollows (2×1)", "note": "Its own record lists a doubt. A deeper minimum, in which a bond had already parted, isn't counted.", "r²SCAN+rVV10": -0.77, "rev-vdW-DF2": -0.61, "RPBE": 0.56}, {"member": "Ru(0001), with a quarter layer of O in hcp hollows (2×2)", "note": "Its own record lists a doubt.", "r²SCAN+rVV10": -1.96, "rev-vdW-DF2": -1.63, "RPBE": 0.69}, {"member": "bare InAs(110)", "r²SCAN+rVV10": -0.83, "HSE06-D3(BJ)": -1.26, "rev-vdW-DF2": -0.69, "RPBE": 0.82, "ωB97M-V": -1.0}, {"member": "bare MgO(100)", "note": "In its adsorbed state a bond of the surface's own has already changed.", "r²SCAN+rVV10": -1.79, "HSE06-D3(BJ)": -2.37, "rev-vdW-DF2": -1.49, "RPBE": 0.0, "ωB97M-V": -1.89}, {"member": "bare RuO₂(110)", "note": "Its own record lists a doubt.", "r²SCAN+rVV10": -1.27, "rev-vdW-DF2": -1.13, "RPBE": 0.31}, {"member": "bare TiN(100)", "note": "In its adsorbed state a bond of the gas is already over 20% longer.", "r²SCAN+rVV10": -3.07, "rev-vdW-DF2": -2.83, "RPBE": -0.46}, {"member": "bare cubic TaN(100), distorted", "note": "Its value was withheld."}, {"member": "bare monoclinic WO₃(001)", "note": "Its own record lists a doubt.", "r²SCAN+rVV10": -0.75, "HSE06-D3(BJ)": -0.89, "rev-vdW-DF2": -0.58, "RPBE": 0.62}, {"member": "bare wurtzite ZnO(10-10)", "r²SCAN+rVV10": -2.27, "HSE06-D3(BJ)": -2.5, "rev-vdW-DF2": -1.89, "RPBE": -0.12, "ωB97M-V": -2.41}, {"member": "bare α-Al₂O₃(0001)", "note": "Its own record lists a doubt.", "r²SCAN+rVV10": -1.01, "HSE06-D3(BJ)": -1.3, "rev-vdW-DF2": -0.85, "RPBE": 0.32, "ωB97M-V": -1.07}], "agreement": {"margin": 0.03, "rev-vdW-DF2 against r²SCAN+rVV10": {"on_each_member's_sign": {"agree": 9, "disagree": 0}, "on_each_pair's_order": {"agree": 35, "disagree": 0, "too_close_to_tell": 1}, "mean_difference": 0.224, "mean_absolute_difference_as_percent_of_the_mean_size": 14.7, "mean_absolute_difference_in_changes_between_members_as_percent_of_their_mean_size": 11.2}, "HSE06-D3(BJ) against r²SCAN+rVV10": {"on_each_member's_sign": {"agree": 5, "disagree": 0}, "on_each_pair's_order": {"agree": 10, "disagree": 0}, "mean_difference": -0.334, "mean_absolute_difference_as_percent_of_the_mean_size": 25.1, "mean_absolute_difference_in_changes_between_members_as_percent_of_their_mean_size": 27.0}, "ωB97M-V against r²SCAN+rVV10": {"on_each_member's_sign": {"agree": 4, "disagree": 0}, "on_each_pair's_order": {"agree": 6, "disagree": 0}, "mean_difference": -0.118, "mean_absolute_difference_as_percent_of_the_mean_size": 8.0, "mean_absolute_difference_in_changes_between_members_as_percent_of_their_mean_size": 7.3}, "RPBE against r²SCAN+rVV10": {"on_each_member's_sign": {"agree": 2, "disagree": 6, "too_close_to_tell": 1}, "on_each_pair's_order": {"agree": 27, "disagree": 7, "too_close_to_tell": 2}, "mean_difference": 1.83, "mean_absolute_difference_as_percent_of_the_mean_size": 120.0, "mean_absolute_difference_in_changes_between_members_as_percent_of_their_mean_size": 64.7}}}, {"quantity": "the reaction energy, in eV"}]}